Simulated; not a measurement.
{"formula": "V12AuSi3", "space_group": "Pmmm", "property": "relaxed structure and formation energy", "method": {"name": "r²SCAN", "program": "our DFT code", "known_error": "On magnetic metals in our tests, it missed measured formation enthalpies by 0.08 eV per atom and volumes by 2% on average. Its competing phases and elements may have used any of our builds. Put on one zero, their energies agreed within 0.13 meV per atom in nine of ten, but about one magnetic run in fifty ended in another state."}, "notes": ["A learned potential took the relaxation's first steps, and DFT finished it. No distortion of lower symmetry was looked for, except any that an order of spins or orbitals brings, so the crystal may be unstable against one.", "The values with spin–orbit coupling rest on a further run, with no atom moved and the spins started along c. All the others leave it out. In our tests on six compounds, our DFT code and VASP differed by 0.01 eV per atom on average in the coupling's effect on the formation energy.", "The hull is built from a list of measured and predicted phases of these elements, in the same method. Most of those were relaxed by a learned potential and then loosely by DFT, which in a few left the potential's cell as it was.", "In our tests the cohesive energies of 22 transition metals missed by 0.4 eV per atom on average, and a compound carries its elements' errors in proportion.", "The states at the Fermi level are averaged over about 0.1 eV.", "A label such as V1 counts that element's sites, in the structure's order.", "The formation energy is relative to bcc V, fcc Au and diamond Si.", "Our list of phases has no other structure of this formula, so none was compared."], "caution": "Some of these results are doubtful; see the notes after them.", "values": {"formation_energy_eV_per_atom": -0.397, "energy_above_hull_meV_per_atom": 16, "cohesive_energy_eV_per_atom": 4.99, "band_gap_eV": 0.0, "states_at_fermi_level_per_eV_per_atom": 1.15, "unenhanced_sommerfeld_coefficient_mJ_per_K2_per_mol_of_atoms": 2.72, "density_g_per_cm3": 7.01, "volume_Å3_per_atom": 13.22, "magnetic_order": "antiferromagnetic", "kind_of_order_is_decided_in_this_method": true, "net_moment_μB_per_formula_unit": 0.0, "formation_energy_with_spin_orbit_eV_per_atom": -0.408, "band_gap_with_spin_orbit_eV": 0.0, "states_at_fermi_level_with_spin_orbit_per_eV_per_atom": 1.15, "dimensions_of_bonding": 3, "is_polar": false, "nearest_neighbours_Å": {"V–V": 2.3, "V–Si": 2.58, "V–Au": 2.65}, "neighbours": {"V1 and V3": "10 V (2 at 2.30 to 2.41 and 8 at 2.90 to 2.97 Å), 2 Si at 2.66 Å and 2 Au at 2.65 to 2.66 Å", "V2 and V4": "10 V (2 at 2.30 to 2.45 and 8 at 2.81 to 2.93 Å) and 4 Si at 2.62 to 2.66 Å", "V5": "10 V (2 at 2.34 to 2.40 and 8 at 2.81 to 2.97 Å), 3 Si (1 at 2.58 and 2 at 2.63 Å) and 1 Au at 2.72 Å", "Au": "12 V (4 at 2.65, 4 at 2.66 and 4 at 2.72 Å) [icosahedron]", "Si1 and Si2": "12 V at 2.58 to 2.66 Å [icosahedron]"}, "lowest_mixture_of_other_formulas": [{"formula": "V3Si", "space_group": "Pm-3n", "share_of_atoms": 0.75, "formation_energy_eV_per_atom": -0.509, "structure_is_from": "the Materials Project"}, {"formula": "V3Au", "space_group": "Pm-3n", "share_of_atoms": 0.25, "formation_energy_eV_per_atom": -0.121, "structure_is_from": "the Materials Project"}], "energy_above_that_mixture_meV_per_atom": 16}, "structure": {"cell": {"a": 4.746, "b": 4.718, "c": 9.448}, "sites": [["V", "2m", 0, 0.2442, 0], ["V", "2n", 0, 0.2539, 0.5], ["V", "2s", 0.5, 0, 0.1269], ["V", "2s", 0.5, 0, 0.3705], ["V", "4x", 0.2466, 0.5, 0.2586], ["Au", "1f", 0.5, 0.5, 0], ["Si", "1h", 0.5, 0.5, 0.5], ["Si", "2q", 0, 0, 0.2534]], "relaxed_in": "r²SCAN", "before_relaxation": {"source": "a guess, made by putting other elements into another crystal's structure, and relaxing or resizing it with learned potentials", "space_group": "Pmmm", "cell": {"a": 4.723, "b": 4.728, "c": 9.436}, "sites": [["V", "2m", 0, 0.238, 0], ["V", "2n", 0, 0.2538, 0.5], ["V", "2s", 0.5, 0, 0.1294], ["V", "2s", 0.5, 0, 0.3723], ["V", "4x", 0.2448, 0.5, 0.2575], ["Au", "1f", 0.5, 0.5, 0], ["Si", "1h", 0.5, 0.5, 0.5], ["Si", "2q", 0, 0, 0.253]]}}, "notes_on_the_results": {"notes": ["The relaxed crystal is itself among the listed phases, one built by analogy with a form of V₁₂PdSi₃.", "DFT often gives a metal weak moments that the real one lacks, so this one's may not be real.", "In its magnetic order, a distortion strains the crystal by up to 0.2% and shifts atoms by up to 0.05 Å, which is averaged out in the structure that is given."]}, "run_times": {"relaxation_and_ground_state": ["The learned potential PET-OMat, first guess at the structure, which DFT may not use (16 atoms): 11 s on 4 vCPUs (AMD EPYC).", "Our DFT code, r²SCAN single point, 3 runs (16 atoms): from 15 s (144 k-points, light settings) to 30 s (48 k-points, spin-polarised) on 4 vCPUs (AMD EPYC), summing to 65 s.", "Our DFT code, r²SCAN single point, 25 runs: from 9 s (16 atoms, 144 k-points, spin-polarised, light settings) to 94 s (32 atoms, 224 k-points, spin-polarised) on 16 vCPUs (AMD EPYC), summing to 11 min.", "Our DFT code, r²SCAN relaxation, 6 runs: from 33 s (16 atoms, 448 k-points, 6 steps) to 2.6 min (32 atoms, 224 k-points, spin-polarised, 5 steps) on 16 vCPUs (AMD EPYC), summing to 8.5 min.", "Our DFT code, r²SCAN single point with band energies (16 atoms, 448 k-points, bands at 303 k-points, spin-polarised): 2.1 min on 16 vCPUs (AMD EPYC).", "Our DFT code, r²SCAN single point with density of states (16 atoms, 96 k-points, 768-point k-mesh for the density of states, spin-polarised): 57 s on 16 vCPUs (AMD EPYC).", "Our DFT code, r²SCAN+SOC single point with density of states (16 atoms, 96 k-points, 768-point k-mesh for the density of states): 3.2 min on 16 vCPUs (AMD EPYC).", "Together these used 7.0 vCPU-hours."]}}